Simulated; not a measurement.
{"formula": "TaNbPd2B2", "space_group": "Amm2", "property": "orbital make-up of the electronic states", "method": {"name": "r²SCAN, with Löwdin's projections of the states", "program": "our DFT code", "known_error": "In our tests on 61 crystals, our DFT code and VASP agreed within 0.05 eV on a centre and 1 point on a share nine times in ten, but another choice of orbitals often changes a share by 10 to 60% of itself, and typically moves a centre by 0.1 eV, or by 0.3 for an early metal's d and 0.7 for a metal's p."}, "notes": ["Our DFT code projects the states on free atoms' orbitals, made orthogonal by Löwdin's method, and our own script averages over energy, so counts and shares are approximate.", "A shell's centre is the mean energy of the middle 80% of its filled states, over all its element's atoms, and its marks are the means around their 10% and 90% points. Its count includes its share of the bonds, so a formally empty shell has one too.", "Energies are from the Fermi level, and states are counted down to −12 eV, or −17 for Ta 5d, Nb 4d and B 2p. A shell may have gaps between its marks, so its centre is a mean and needn't be a level. Weight in a distant band can pull a mark far out, and the centre too.", "Densities of states are of both spins, and are converged to about 5%, except beside narrow peaks and in dips. Those at the Fermi level are averaged over about 0.1 eV, so beside a steep edge they take in its tail.", "The rest of the states lies in shells that aren't named, such as most elements' outer s, or in no orbital, as between the atoms. Most metals' empty p shells aren't projected on, so their neighbours' counts and shares take in part of that weight.", "These states are calculated without spin–orbit coupling, which would split Ta 5d."], "structure": {"cell": {"a": 3.103, "b": 3.38, "c": 14.212}, "sites": [["Ta", "2a", 0, 0, 0], ["Nb", "2b", 0.5, 0, 0.1802], ["Pd", "2a", 0, 0, 0.7881], ["Pd", "2b", 0.5, 0, 0.3938], ["B", "2a", 0, 0, 0.6208], ["B", "2b", 0.5, 0, 0.5591]], "relaxed_in": "r²SCAN", "starting_structure": "a calculated one from the Open Quantum Materials Database"}, "values": {"filled_shells": {"Ta 5d": {"electrons_per_atom": 3.8, "centre_eV": -3.52, "lower_mark_eV": -7.5, "upper_mark_eV": -0.7}, "Nb 4d": {"electrons_per_atom": 4.0, "centre_eV": -3.34, "lower_mark_eV": -7.2, "upper_mark_eV": -0.7}, "Pd 4d": {"electrons_per_atom": 9.2, "centre_eV": -3.5, "lower_mark_eV": -5.3, "upper_mark_eV": -1.5}, "B 2p": {"electrons_per_atom": 2.6, "centre_eV": -4.99, "lower_mark_eV": -9.1, "upper_mark_eV": -1.8}}, "states_at_the_fermi_level_per_eV_per_atom": 0.4, "mean_states_per_eV_per_atom_in_ranges_from_the_fermi_level": {"−1.5 to 0 eV": 0.49, "−0.3 to 0 eV": 0.35, "0 to 0.3 eV": 0.41, "0 to 1.5 eV": 0.4}, "shares_at_the_fermi_level_percent": {"Nb 4d": 35, "Ta 5d": 28, "Pd 4d": 22, "B 2p": 6, "the rest": 9}, "states_at_the_fermi_level_per_eV_per_atom_of_its_element": {"Ta 5d": 0.68, "Nb 4d": 0.83, "Pd 4d": 0.26, "B 2p": 0.074}}, "ground_state": {"method": "r²SCAN", "program": "our DFT code", "energy_above_hull_meV_per_atom": 10, "magnetic_order": "none"}, "notes_on_the_results": {"notes": ["Within 1.5 eV of the Fermi level the density of states, per eV and atom and averaged over about 0.1 eV, is highest (0.78) at −1.15 eV. Within 1.5 eV of the Fermi level it is lowest (0.30) at +0.50 eV."]}, "run_times": {"this_property": ["Our DFT code, r²SCAN single point with density of states (6 atoms, 11×11×11 k-mesh, 8,400-point k-mesh for the density of states): 42 s on 16 vCPUs (AMD EPYC)."]}}